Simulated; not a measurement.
{"series": "Core levels after adsorption of CFx on bare NiAl(110)", "what_changes": "the number of F", "about": "These values are gathered from the members' own records, and the series may have further members that aren't given here. A pair of members is compared in the methods that have both. The methods disagree on it if two put it in opposite orders, each by more than any stated margin, and it's otherwise too close to tell if one is within that margin. Signs are counted likewise. A percentage is null where the mean size is within the margin. Agreement between methods doesn't show that they're right.", "quantities": [{"quantity": "C 1s binding energy from the Fermi level, in eV", "methods_and_checks": ["Plane-wave PAW DFT in VASP 6.6.1, as the difference of total energies with and without a core hole, corrected on a surface for the hole's periodic images. Each functional takes the same structure, which r²SCAN+rVV10 in our DFT code relaxed, mostly from a learned potential's proposal. Each element's binding energies are tied to one measured line, so the functionals' agreement on their size shows little, and it's their changes between members that test them. The runs have a frozen core, and on our test molecules r²SCAN's 2p shifts of Al, Si, P and S were on average 6 to 7% larger than all-electron PySCF's, by up to 0.6 eV, and some metals' were off by as large a share or more. A small shift whose initial- and final-state parts nearly cancel can be off by a larger one. A member with unlike atoms of an element gives the sort that its note names. Unless the quantity names an element, that atom can be of another element from one member to the next, as the one that binds comes first. Outside metals each face has its own zero, its vacuum level, so a change of binding energy between faces includes that of their potentials, and spectra wouldn't show it as it stands. Members can differ in their site and coverage, and their own records have the known errors."], "members": [{"member": "CF", "note": "1s of C in CF, bonded to F, and to 2 Ni and 2 Al of the surface; its sort is unchecked against measurements", "r²SCAN": 284.41, "RPBE": 284.49, "PBEsol": 284.72}, {"member": "CF2", "note": "1s of C in CF2, bonded to 2 F, and to Ni of the surface; its sort is unchecked against measurements", "r²SCAN": 287.13, "RPBE": 287.02, "PBEsol": 287.24}, {"member": "CF3", "note": "1s of C in CF3, bonded to 3 F, and to Al of the surface; its sort is unchecked against measurements", "r²SCAN": 289.01, "RPBE": 288.88, "PBEsol": 289.02}], "agreement": {"margin": 0.1, "all methods": {"on_each_member's_sign": {"agree": 3, "disagree": 0}, "on_each_pair's_order": {"agree": 3, "disagree": 0}}, "RPBE against r²SCAN": {"on_each_member's_sign": {"agree": 3, "disagree": 0}, "on_each_pair's_order": {"agree": 3, "disagree": 0}, "mean_difference": -0.0533, "mean_absolute_difference_as_percent_of_the_mean_size": 0.0, "mean_absolute_difference_in_changes_between_members_as_percent_of_their_mean_size": 4.6}, "PBEsol against r²SCAN": {"on_each_member's_sign": {"agree": 3, "disagree": 0}, "on_each_pair's_order": {"agree": 3, "disagree": 0}, "mean_difference": 0.143, "mean_absolute_difference_as_percent_of_the_mean_size": 0.0, "mean_absolute_difference_in_changes_between_members_as_percent_of_their_mean_size": 6.5}}}, {"quantity": "F 1s binding energy from the Fermi level, in eV", "methods_and_checks": ["Plane-wave PAW DFT in VASP 6.6.1, as the difference of total energies with and without a core hole, corrected on a surface for the hole's periodic images. Each functional takes the same structure, which r²SCAN+rVV10 in our DFT code relaxed, mostly from a learned potential's proposal. Each element's binding energies are tied to one measured line, so the functionals' agreement on their size shows little, and it's their changes between members that test them. The runs have a frozen core, and on our test molecules r²SCAN's 2p shifts of Al, Si, P and S were on average 6 to 7% larger than all-electron PySCF's, by up to 0.6 eV, and some metals' were off by as large a share or more. A small shift whose initial- and final-state parts nearly cancel can be off by a larger one. A member with unlike atoms of an element gives the sort that its note names. Unless the quantity names an element, that atom can be of another element from one member to the next, as the one that binds comes first. Outside metals each face has its own zero, its vacuum level, so a change of binding energy between faces includes that of their potentials, and spectra wouldn't show it as it stands. Members can differ in their site and coverage, and their own records have the known errors."], "members": [{"member": "CF", "note": "1s of F in CF, bonded to C; its sort is unchecked against measurements", "r²SCAN": 684.84, "RPBE": 684.9, "PBEsol": 684.98}, {"member": "CF2", "note": "1s of F in CF2, bonded to C; its sort is unchecked against measurements", "r²SCAN": 686.8, "RPBE": 686.76, "PBEsol": 686.84}, {"member": "CF3", "note": "1s of F in CF3, bonded to C; its sort is unchecked against measurements", "r²SCAN": 685.91, "RPBE": 685.93, "PBEsol": 686.0}], "agreement": {"margin": 0.1, "all methods": {"on_each_member's_sign": {"agree": 3, "disagree": 0}, "on_each_pair's_order": {"agree": 3, "disagree": 0}}, "RPBE against r²SCAN": {"on_each_member's_sign": {"agree": 3, "disagree": 0}, "on_each_pair's_order": {"agree": 3, "disagree": 0}, "mean_difference": 0.0133, "mean_absolute_difference_as_percent_of_the_mean_size": 0.0, "mean_absolute_difference_in_changes_between_members_as_percent_of_their_mean_size": 5.1}, "PBEsol against r²SCAN": {"on_each_member's_sign": {"agree": 3, "disagree": 0}, "on_each_pair's_order": {"agree": 3, "disagree": 0}, "mean_difference": 0.09, "mean_absolute_difference_as_percent_of_the_mean_size": 0.0, "mean_absolute_difference_in_changes_between_members_as_percent_of_their_mean_size": 5.1}}}, {"quantity": "shift from the substrate's own line, of a surface atom that the species has changed, in eV", "methods_and_checks": ["Plane-wave PAW DFT in VASP 6.6.1, as the difference of total energies with and without a core hole, corrected on a surface for the hole's periodic images. Each functional takes the same structure, which r²SCAN+rVV10 in our DFT code relaxed, mostly from a learned potential's proposal. Each element's binding energies are tied to one measured line, so the functionals' agreement on their size shows little, and it's their changes between members that test them. The runs have a frozen core, and on our test molecules r²SCAN's 2p shifts of Al, Si, P and S were on average 6 to 7% larger than all-electron PySCF's, by up to 0.6 eV, and some metals' were off by as large a share or more. A small shift whose initial- and final-state parts nearly cancel can be off by a larger one. A member with unlike atoms of an element gives the sort that its note names. Unless the quantity names an element, that atom can be of another element from one member to the next, as the one that binds comes first. Outside metals each face has its own zero, its vacuum level, so a change of binding energy between faces includes that of their potentials, and spectra wouldn't show it as it stands. Members can differ in their site and coverage, and their own records have the known errors."], "members": [{"member": "CF", "note": "2p3/2 of surface Ni bonded to 6 Al and 3 Ni, and to C of the species; its sort is unchecked against measurements", "r²SCAN": -0.02, "RPBE": -0.03, "PBEsol": -0.04}, {"member": "CF2", "note": "2p3/2 of surface Ni bonded to 6 Al and 4 Ni, and to C of the species; its sort is unchecked against measurements", "r²SCAN": 0.66, "RPBE": 0.61, "PBEsol": 0.59}, {"member": "CF3", "note": "2p3/2 of surface Al bonded to 6 Ni and 2 Al, and to C of the species; its sort is unchecked against measurements", "r²SCAN": -0.17, "RPBE": -0.15, "PBEsol": -0.14}], "agreement": {"margin": 0.1, "all methods": {"on_each_member's_sign": {"agree": 2, "disagree": 0, "too_close_to_tell": 1}, "on_each_pair's_order": {"agree": 2, "disagree": 0, "too_close_to_tell": 1}}, "RPBE against r²SCAN": {"on_each_member's_sign": {"agree": 2, "disagree": 0, "too_close_to_tell": 1}, "on_each_pair's_order": {"agree": 3, "disagree": 0}, "mean_difference": -0.0133, "mean_absolute_difference_as_percent_of_the_mean_size": 9.4, "mean_absolute_difference_in_changes_between_members_as_percent_of_their_mean_size": 8.4}, "PBEsol against r²SCAN": {"on_each_member's_sign": {"agree": 2, "disagree": 0, "too_close_to_tell": 1}, "on_each_pair's_order": {"agree": 2, "disagree": 0, "too_close_to_tell": 1}, "mean_difference": -0.02, "mean_absolute_difference_as_percent_of_the_mean_size": 14.1, "mean_absolute_difference_in_changes_between_members_as_percent_of_their_mean_size": 12.0}}}]}